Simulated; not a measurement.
{"formula": "C13H16N2O3Pd", "space_group": "P-1", "property": "relaxed structure and formation energy", "method": {"name": "r²SCAN+rVV10", "program": "dft", "known_error": "On molecular and organic crystals with hydrogen in our tests, none with a Hubbard U, it put 14 formation energies 0.1 eV per atom below their measured enthalpies, and made volumes 5% too small, on average. Its competing phases and elements may have used any of our builds. Put on one zero, their energies agreed within 0.13 meV per atom in nine of ten, but about one magnetic run in fifty ended in another state."}, "notes": ["The hull is built from a list of measured and predicted phases of these elements, in the same method. Most of those were relaxed by a learned potential and then loosely by DFT, which in a few left the potential's cell as it was.", "In our tests the cohesive energies of 22 transition metals missed by 0.4 eV per atom on average, and a compound carries its elements' errors in proportion.", "The formation energy leaves out zero-point energy, which matters with so much hydrogen, and in our tests those of compounds rich in N–H bonds lay 0.06 to 0.19 eV per atom below their measured enthalpies.", "The cohesive energy is relative to free atoms, and not to free molecules.", "An organic compound can lie far above the hull and still keep, since its bonds change only over high barriers.", "The groups are judged by their atoms' distances, and leave out bonds to metals.", "A label such as N1 counts that element's sites, in the structure's order.", "The formation energy is relative to N₂ molecules, H₂ molecules, fcc Pd (ferromagnetic in r²SCAN+rVV10, unlike the real metal; the moments lower that metal by about 10 meV per Pd atom), graphite and O₂ molecules.", "Our list of phases has no other structure of this formula, so none was compared.", "In a crystal of molecules, the gap in r²SCAN+rVV10 was typically 35 to 45% narrower than by G₀W₀ in our tests."], "values": {"formation_energy_eV_per_atom": -0.225, "energy_above_hull_meV_per_atom": 173, "cohesive_energy_eV_per_atom": 4.8, "band_gap_eV": 3.03, "gap_is_direct": false, "least_direct_gap_eV": 3.06, "density_g_per_cm3": 1.87, "volume_Å3_per_atom": 8.98, "magnetic_order": "none", "covalent_groups_of_non_metals_per_formula_unit": {"C2H3N": 1, "C9H10NO": 1, "C2H3O2": 1}, "dimensions_of_bonding": 0, "is_polar": false, "nearest_neighbours_Å": {"N–H": 1.03, "H–C": 1.08, "N–C": 1.15, "C–O": 1.24, "C–C": 1.38, "Pd–C": 1.96}, "neighbours": {"N1": "1 C at 1.15 Å and 1 Pd at 2.10 Å (C–N–Pd 166°)", "N2": "1 H at 1.03 Å and 2 C at 1.33 and 1.41 Å (C–N–C 128°)", "H1, H2, H3, H4, H5, H6, H7, H8, H9, H11, H12, H13, H14, H15 and H16": "1 C at 1.08 to 1.10 Å", "H10": "1 N at 1.03 Å, facing 1 O at 1.78 Å (N–H···O 176°)", "Pd": "1 C at 1.96 Å, 2 O at 2.01 and 2.03 Å and 1 N at 2.10 Å [PdCO₂N square, angles 84 to 94°]", "C1, C2, C5 and C7": "3 H at 1.09 to 1.10 Å and 1 C at 1.44 to 1.51 Å", "C3": "1 N at 1.15 Å and 1 C at 1.44 Å (N–C–C 180°)", "C4": "1 O at 1.26 Å, 1 N at 1.33 Å (O–C–N 125°) and 1 C at 1.49 Å", "C6": "2 O at 1.24 and 1.29 Å (126° apart) and 1 C at 1.51 Å", "C8": "2 C at 1.40 Å and 1 N at 1.41 Å", "C9": "2 C at 1.40 Å (117° apart) and 1 Pd at 1.96 Å", "C10, C12 and C13": "1 H at 1.08 to 1.09 Å and 2 C at 1.38 to 1.40 Å (C–C–C 120 to 123°)", "C11": "3 C (2 at 1.40 and 1 at 1.50 Å)", "O1 and O3": "1 C at 1.26 to 1.29 Å and 1 Pd at 2.01 to 2.03 Å (C–O–Pd 119 to 126°)", "O2": "1 C at 1.24 Å"}, "lowest_mixture_of_other_formulas": [{"formula": "NH3·H2O", "space_group": "Pbca", "share_of_atoms": 0.4, "formation_energy_eV_per_atom": -0.675}, {"formula": "C", "share_of_atoms": 0.343}, {"formula": "CH4", "space_group": "I-43m", "share_of_atoms": 0.143, "formation_energy_eV_per_atom": -0.258, "structure_is_from": "the Materials Project"}, {"formula": "H2O", "space_group": "R-3", "share_of_atoms": 0.086, "formation_energy_eV_per_atom": -1.067, "structure_is_from": "the Materials Project"}, {"formula": "Pd", "share_of_atoms": 0.029}], "energy_above_that_mixture_meV_per_atom": 173}, "structure": {"cell": {"a": 7.549, "b": 8.773, "c": 10.55, "alpha": 85.49, "beta": 107.75, "gamma": 109.1}, "sites": [["N", "2i", 0.2003, 0.0539, 0.1725], ["N", "2i", 0.2358, 0.4634, 0.4683], ["H", "2i", 0.0451, 0.618, 0.8542], ["H", "2i", 0.0711, 0.2699, 0.9816], ["H", "2i", -0.0049, 0.3062, 0.5921], ["H", "2i", 0.1126, 0.2837, 0.8235], ["H", "2i", 0.0828, 0.141, 0.5898], ["H", "2i", 0.1322, 0.8495, 0.5327], ["H", "2i", 0.0984, 0.6787, 0.1616], ["H", "2i", 0.2123, 0.5499, 0.988], ["H", "2i", 0.2075, 0.9856, 0.7737], ["H", "2i", 0.2378, 0.5109, 0.5551], ["H", "2i", 0.2592, 0.7564, 0.9608], ["H", "2i", 0.3466, 0.1092, 0.9189], ["H", "2i", 0.3799, 0.7636, 0.5211], ["H", "2i", 0.44, -0.0256, 0.8642], ["H", "2i", 0.4491, 0.0215, 0.6076], ["H", "2i", 0.4753, 0.3818, 0.869], ["Pd", "2i", 0.3115, 0.2986, 0.2327], ["C", "2i", 0.0005, 0.7513, 0.1257], ["C", "2i", 0.0114, 0.2229, 0.5286], ["C", "2i", 0.1116, 0.9193, 0.1518], ["C", "2i", 0.129, 0.3102, 0.4387], ["C", "2i", 0.1984, 0.6386, 0.9102], ["C", "2i", 0.3159, 0.6327, 0.8185], ["C", "2i", 0.3555, 0.058, 0.8308], ["C", "2i", 0.3448, 0.5715, 0.3932], ["C", "2i", 0.3903, 0.526, 0.2857], ["C", "2i", 0.4099, 0.7339, 0.4336], ["C", "2i", 0.4527, 0.1875, 0.7493], ["C", "2i", 0.4918, 0.1472, 0.6374], ["C", "2i", 0.4916, 0.6495, 0.2167], ["O", "2i", 0.1208, 0.2327, 0.3405], ["O", "2i", 0.2329, 0.6032, 0.6978], ["O", "2i", 0.5003, 0.6614, 0.8775]], "relaxed_in": "r²SCAN+rVV10", "before_relaxation": {"source": "a measured one from the Crystallography Open Database", "space_group": "P-1", "cell": {"a": 7.769, "b": 9.418, "c": 10.947, "alpha": 90.72, "beta": 107.54, "gamma": 114.24}, "sites": [["N", "2i", 0.2067, 0.0646, 0.1792], ["N", "2i", 0.2602, 0.4956, 0.4611], ["H", "2i", 0.0639, 0.6375, 0.8295], ["H", "2i", 0.0686, 0.2718, 0.9703], ["H", "2i", 0.0721, 0.3431, 0.5981], ["H", "2i", 0.0803, 0.2783, 0.8239], ["H", "2i", 0.0944, 0.184, 0.5624], ["H", "2i", 0.1027, 0.7931, 0.5218], ["H", "2i", 0.1079, 0.711, 0.1461], ["H", "2i", 0.1655, 0.5448, 0.9302], ["H", "2i", 0.2149, 0.9935, 0.784], ["H", "2i", 0.256, 0.531, 0.525], ["H", "2i", 0.2665, 0.7373, 0.9534], ["H", "2i", 0.3396, 0.129, 0.9126], ["H", "2i", 0.406, 0.7959, 0.4969], ["H", "2i", 0.4357, 0.0158, 0.8767], ["H", "2i", 0.4366, 0.0213, 0.6271], ["H", "2i", 0.4836, 0.3884, 0.8664], ["Pd", "2i", 0.3181, 0.3128, 0.2348], ["C", "2i", 0.0117, 0.7594, 0.1242], ["C", "2i", 0.0448, 0.2623, 0.5259], ["C", "2i", 0.1226, 0.9306, 0.1547], ["C", "2i", 0.1509, 0.3419, 0.4344], ["C", "2i", 0.1934, 0.6403, 0.8864], ["C", "2i", 0.3203, 0.6425, 0.8052], ["C", "2i", 0.3513, 0.0719, 0.8401], ["C", "2i", 0.3626, 0.5952, 0.3853], ["C", "2i", 0.3989, 0.5393, 0.2812], ["C", "2i", 0.4271, 0.7571, 0.4197], ["C", "2i", 0.4481, 0.1891, 0.7599], ["C", "2i", 0.4806, 0.1364, 0.652], ["C", "2i", 0.492, 0.6498, 0.2095], ["O", "2i", 0.1307, 0.2547, 0.3373], ["O", "2i", 0.2581, 0.6446, 0.6872], ["O", "2i", 0.4912, 0.6462, 0.8672]]}}, "measured": ["The calculation began from the structure of COD 7026385 (Rauf et al., Dalton transactions, 2010, doi:10.1039/c0dt00378f)."], "notes_on_the_results": {"notes": ["DFT reaches this structure both by itself and after a learned potential has taken the relaxation's first steps. No distortion of lower symmetry was looked for, except any that an order of spins or orbitals brings, so the crystal may be unstable against one.", "Its volume ends 9% smaller and its cell's b ends 7% shorter than in the measured structure from which it began. The calculation leaves out thermal and zero-point expansion.", "The strongest bonds, judged by their lengths, form separate PdC₁₃O₃N₂H₁₆ groups, and the shortest contact between those is H–O at 1.78 Å. Between atoms other than H it is N–O at 2.81 Å.", "No moments survive from a start with parallel spins.", "The band gap is indirect, from the zone-boundary point k = (0, 0, 0.5) to a point near k = (0, −0.2, 0.15). At their nearest, the two edges' k-points lie 0.27 Å⁻¹ apart. The least direct gap lies at the zone-boundary point k = (0, 0, 0.5). Here k is in the reciprocal axes of the conventional cell."]}, "run_times": {"relaxation_and_ground_state": ["The learned potential PET-MAD, first guess at the structure, which DFT may not use (70 atoms): 71 s on 4 vCPUs (AMD EPYC).", "r²SCAN+rVV10 single point, 2 runs (70 atoms, 18 k-points, spin-polarised): 30 to 31 s each on 16 vCPUs.", "r²SCAN+rVV10 relaxation, 6 runs (70 atoms): from 15 s (18 k-points, 2 steps) to 83 s (18 k-points, 15 steps) on 16 vCPUs, summing to 3.9 min.", "r²SCAN+rVV10 single point with band energies, 3 runs (70 atoms, 18 k-points): from 14 s (bands at 54 k-points) to 43 s (bands at 22 k-points) on 16 vCPUs, summing to 71 s.", "Together these used 1.7 vCPU-hours."]}}